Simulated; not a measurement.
{"formula": "TiO2", "space_group": "I4_1/amd", "property": "a dopant's or impurity's charge states, levels and formation energy", "of": {"defect": "Au on Ti's site"}, "series": ["Guests on Ti's site in TiO2 (I4_1/amd)", "Au on Ti's site in different crystals"], "results": {"r²SCAN": {"method": {"name": "r²SCAN supercell at one k-point, searched from several starting structures in PBEsol, corrected for its size, and set against HSE06's band edges, with the energies of the states that are stable or nearly so from a larger supercell of 144 atoms", "program": "VASP 6.6.1 for the supercells and the alignment of the band edges, and our DFT code for the host's permittivities, gap in HSE06 and competing phases, with our own scripts for the search, the relaxations and the size correction", "known_error": "As it's run here, against 33 measured levels of 4d and 5d metals on a site (21 in Si or Ge), this method was 0.18 eV off on average, or 14% of the gap (35% at worst), and mostly too high, where guessing mid-gap is 26% off. Any that it didn't find in the gap (5) count as at its edge. That passed our mark. The tests of the method as it's run here weren't blind: the calculation, and our rules for which values count, were refined after results on those cases had been seen, though nothing was fitted to them. Formation energies were checked only for 8 interstitial 3d metals in Si, and were 0.43 eV (16%) from measured ones on average, and mostly too low.", "formation_energies": "They are VASP's, all lowered by 0.06 eV, which is our DFT code's difference from it on single points at a charge of +1, each with its own elements. That is because VASP's PAW files here are lighter. At a charge of +3 the shifted energy still lies about 0.13 eV above our DFT code's."}, "values": {"host_band_gap_in_HSE06_eV": 3.63, "stable_charges": [1, 0, -1, -3], "further_charges_may_be_stable": true, "transition_levels": [{"charges": "+1/0", "above_valence_band_eV": 2.05, "below_conduction_band_eV": 1.58}, {"charges": "0/-1", "above_valence_band_eV": 2.06, "below_conduction_band_eV": 1.57}, {"charges": "-1/-3", "above_valence_band_eV": 2.59, "below_conduction_band_eV": 1.04}], "formation_energy_with_fermi_level_at_valence_band_top_eV": {"+1": 2.06, "0": 4.1, "-1": 6.17, "-2": 8.99, "-3": 11.34}, "formation_energy_with_fermi_level_in_mid_gap_eV": 3.87, "growth_for_these_energies": {"favours_the_defect": "most", "chemical_potentials_from_elements_at_0_K_eV": {"Au": 0.0, "Ti": -7.8}, "in_equilibrium_with": ["elemental Au", "O₂ gas at 1000 K and 1 bar"]}, "unpaired_electrons": {"+1": 0, "0": 1, "-1": 0, "-3": 0}, "capture_of_a_carrier": {"charge_before": 0, "captures": "hole", "zero_phonon_line_eV": 2.05, "relaxation_energy_eV": 0.81, "mean_phonon_energy_meV": 72, "huang_rhys_factor": 11.3, "classical_barrier_to_nonradiative_capture_eV": 0.47, "emission_peak_if_radiative_eV": 1.24, "emission_width_at_300_K_eV": 0.6}}, "bader_charges": {"method": "Bader's partition of r²SCAN's density in our DFT code, on VASP's structures and spins, in units of e. They are usually much smaller than formal charges.", "by_the_cell's_charge": {"+3": {"guest": 1.72, "atom_that_it_replaces": 2.37, "nearest_neighbours": [{"element": "O", "count": 6, "mean_charge": -0.82, "in_the_perfect_crystal": -1.19}]}, "+1": {"guest": 1.81, "atom_that_it_replaces": 2.37, "nearest_neighbours": [{"element": "O", "count": 6, "mean_charge": -1.02, "in_the_perfect_crystal": -1.19}]}, "0": {"guest": 1.62, "atom_that_it_replaces": 2.37, "nearest_neighbours": [{"element": "O", "count": 6, "mean_charge": -1.05, "in_the_perfect_crystal": -1.19}]}, "−1": {"guest": 1.3, "atom_that_it_replaces": 2.37, "nearest_neighbours": [{"element": "O", "count": 4, "mean_charge": -1.07, "in_the_perfect_crystal": -1.19}]}, "−3": {"guest": 0.5, "atom_that_it_replaces": 2.37, "nearest_neighbours": [{"element": "O", "count": 2, "mean_charge": -1.07, "in_the_perfect_crystal": -1.19}]}}}, "second_code": {"method": "Our DFT code repeated the stable states in r²SCAN as single points on VASP's structures and spins, with its own PAW files and its own energies of the elements. It then searched each for a lower electronic state, with the spin free and the atoms held. The structures, the band edges, any change in a larger supercell and any hydrogen-like estimate are taken from the first calculation, so those aren't checked.", "levels_above_valence_band": {"(+1/0)": {"VASP_eV": 2.05, "dft_eV": 2.07, "difference_as_percent_of_the_gap": 0.6}, "(0/−1)": {"VASP_eV": 2.06, "dft_eV": 2.03, "difference_as_percent_of_the_gap": -1.0}, "(−1/−3)": {"VASP_eV": 2.59, "dft_eV": 2.59, "difference_as_percent_of_the_gap": 0.1}}, "formation_energy_from_the_elements_in_mid_gap": {"VASP_eV": 11.74, "dft_eV": 11.68, "difference_as_percent": -0.5}, "search_by_charge": {"+3": "It found no state more than 0.05 eV lower.", "+1": "It found no state more than 0.05 eV lower.", "0": "It found no state more than 0.05 eV lower.", "−1": "It found no state more than 0.05 eV lower.", "−3": "It found no state more than 0.05 eV lower."}}, "g0w0": {"method": "Our DFT code ran G₀W₀ from r²SCAN, without spin–orbit coupling, on the host's own cell, with a k-mesh of 4×4×4, and on the defect's closed shells, with the supercell's 72 sites and one k-point. A closed shell's quasiparticle gives the level with the atoms held, and our own code corrects that for the cell's size, taking its charge as a point. VASP's energy of the relaxation that follows is added where an electron leaves, and subtracted where one arrives. A level that takes several electrons at once is the mean of its steps. These levels weren't converged in the cell's size or checked against measurements, and a d or f level can depend strongly on the functional from which G₀W₀ starts.", "host's_gap_eV": 3.52, "levels": {"(+1/0)": {"r²SCAN's_level_as_percent_of_HSE06's_gap": 56, "G₀W₀'s_level_above_its_valence_band_eV": 1.86, "as_percent_of_its_gap": 53, "steps": [{"from_charge": 1, "to_charge": 0, "G₀W₀'s_level_with_the_atoms_held_eV": 2.66, "r²SCAN's_relaxation_energy_eV": 0.77, "change_in_a_larger_supercell_eV": -0.03}]}, "(0/−1)": {"r²SCAN's_level_as_percent_of_HSE06's_gap": 57, "G₀W₀'s_level_above_its_valence_band_eV": 1.69, "as_percent_of_its_gap": 48, "steps": [{"from_charge": -1, "to_charge": 0, "G₀W₀'s_level_with_the_atoms_held_eV": 0.19, "r²SCAN's_relaxation_energy_eV": 1.51}]}, "(−1/−3)": {"r²SCAN's_level_as_percent_of_HSE06's_gap": 71, "G₀W₀'s_level_above_its_valence_band_eV": 2.45, "as_percent_of_its_gap": 70, "steps": [{"from_charge": -1, "to_charge": -2, "G₀W₀'s_level_with_the_atoms_held_eV": 3.8, "r²SCAN's_relaxation_energy_eV": 0.99, "change_in_a_larger_supercell_eV": 0.04}, {"from_charge": -3, "to_charge": -2, "G₀W₀'s_level_with_the_atoms_held_eV": 0.91, "r²SCAN's_relaxation_energy_eV": 1.04, "change_in_a_larger_supercell_eV": 0.1}]}}}}, "HSE06": {"method": {"name": "HSE06 supercell at one k-point, with the atoms relaxed from where r²SCAN left them after a search in PBEsol, and corrected for its size, with r²SCAN's changes of energy in a larger supercell of 144 atoms", "program": "Our DFT code, after the semilocal runs in VASP 6.6.1, with our own scripts for the search, the relaxations and the size correction", "known_error": "As it's run here, against 33 measured levels of 4d and 5d metals on a site (21 in Si or Ge), this method was 0.12 eV off on average, or 10% of the gap (32% at worst), and mostly too high, where guessing mid-gap is 26% off. Any that it didn't find in the gap (6) count as at its edge. That passed our mark. The tests of the method as it's run here weren't blind: the calculation, and our rules for which values count, were refined after results on those cases had been seen, though nothing was fitted to them."}, "values": {"host_band_gap_eV": 3.67, "stable_charges": [1, -1, -3], "further_charges_may_be_stable": true, "transition_levels": [{"charges": "+1/-1", "above_valence_band_eV": 1.99, "below_conduction_band_eV": 1.69}, {"charges": "-1/-3", "above_valence_band_eV": 2.74, "below_conduction_band_eV": 0.93}]}}, "DD-RSH-CAM": {"method": {"name": "DD-RSH-CAM supercell at one k-point, with the atoms relaxed from where r²SCAN left them after a search in PBEsol, and corrected for its size, with r²SCAN's changes of energy in a larger supercell of 144 atoms", "program": "Our DFT code, after the semilocal runs in VASP 6.6.1, with our own scripts for the search, the relaxations and the size correction", "known_error": "As it's run here, against 31 measured levels of 4d and 5d metals on a site (21 in Si or Ge), this method was 0.17 eV off on average, or 13% of the gap (32% at worst), and mostly too high, where guessing mid-gap is 25% off. Any that it didn't find in the gap (6) count as at its edge. That passed our mark. It gave no value for 2 more. The tests of the method as it's run here weren't blind: the calculation, and our rules for which values count, were refined after results on those cases had been seen, though nothing was fitted to them."}, "values": {"host_band_gap_eV": 4.66, "stable_charges": [1, 0, -1, -2, -3], "further_charges_may_be_stable": true, "transition_levels": [{"charges": "+1/0", "above_valence_band_eV": 2.3, "below_conduction_band_eV": 2.36}, {"charges": "0/-1", "above_valence_band_eV": 2.41, "below_conduction_band_eV": 2.25}, {"charges": "-1/-2", "above_valence_band_eV": 3.27, "below_conduction_band_eV": 1.39}, {"charges": "-2/-3", "above_valence_band_eV": 3.27, "below_conduction_band_eV": 1.39}], "capture_of_a_carrier": {"charge_before": 1, "captures": "electron", "zero_phonon_line_eV": 2.36, "relaxation_energy_eV": 1.16, "mean_phonon_energy_meV": 85, "huang_rhys_factor": 13.7, "classical_barrier_to_nonradiative_capture_eV": 0.31, "emission_peak_if_radiative_eV": 1.2, "emission_width_at_300_K_eV": 0.77}}}}, "agreement": "The functionals r²SCAN, HSE06 and DD-RSH-CAM agree that this defect can turn positive (a donor level) or negative (an acceptor level), but not on its charges: in r²SCAN it is stable at a charge of +1, 0, −1 and −3; in HSE06 at +1, −1 and −3; in DD-RSH-CAM at +1, 0, −1, −2 and −3. A level counts here however deep it is, and needn't dope the crystal. Further charges may be stable in each. Of the levels that can be compared, (+1/0) differs most: r²SCAN and DD-RSH-CAM put it 56% and 49% of the way up their gaps, and differ by 7% of the gap. These results aren't independent: the hybrids start from r²SCAN's structures and spins, or from each other's, and try no other charge, and r²SCAN takes HSE06's band edges.", "formation_energy_from_the_elements_in_mid_gap": {"about": "The guest comes from its element at 0 K, and any atom that it replaces returns to its own, so no compound limits their chemical potentials. The Fermi level is in the middle of HSE06's gap, and each method has its own lowest charge there. The elements have r²SCAN's structures and magnetic orders in each method, but for weak moments and moves worth under 0.05 eV, and any change that r²SCAN found in a larger supercell is added in each. Unless it's noted otherwise, the r²SCAN and rev-vdW-DF2 values are VASP's, shifted by our DFT code's difference from it on single points in r²SCAN. The HSE06 value comes from the same code and supercells as its levels, with no dispersion forces. The rev-vdW-DF2 value comes from single points in VASP on r²SCAN's structures and spins, at each charge within 0.5 eV of the lowest in r²SCAN. HSE06's and rev-vdW-DF2's formation energies haven't been checked against measurements. HSE06's value rests on elemental Ti, and a hybrid is poorly suited to a metal with partly filled d bands.", "r²SCAN": {"program": "VASP, shifted towards our DFT code", "charge": 1, "energy_eV": 11.68}, "HSE06": {"program": "our DFT code", "charge": 1, "energy_eV": 12.11, "by_charge_with_fermi_level_at_valence_band_top_eV": {"+1": 10.27, "−1": 14.24, "−3": 19.73}}, "rev-vdW-DF2": {"program": "VASP, shifted towards our DFT code", "charge": 1, "energy_eV": 11.17}, "agreement": {"on_the_sign": "they agree", "spread_eV": 0.94, "spread_as_percent_of_the_mean_size": 8}}, "explaining_quantities": {"about": "These are for the first supercell, and the charges that came out stable, except those whose energy is only an estimate. Each functional relaxes from the last one's structure, and stops once it's predicted to gain under 8 meV more (16 in r²SCAN, after its first step), so distances may be a few hundredths of an Å off its own minimum, or still the last one's. One k-point can split bonds that should be equal, by as much as 6% for a soft centre in a narrow gap, and so a splitting of that size doesn't show a real distortion. A guest's move off its site may be false too. Orbitals are Kohn–Sham ones at the supercell's one k-point, which misses the band edges, and count from that functional's own valence-band top with no correction for the cell's charge, so they aren't transition levels. The nearest atoms needn't all be bonded.", "host_band_edges_on_r²SCAN's_structure_with_the_mean_potentials_aligned": {"r²SCAN": {"valence_band_top_eV": 0.0, "conduction_band_bottom_eV": 2.51}, "HSE06": {"valence_band_top_eV": -0.63, "conduction_band_bottom_eV": 3.0}}, "host_static_permittivity_in_r²SCAN_principal_values": [27.2, 58.1, 58.1], "r²SCAN": {"moments_and_shares": "within VASP's atomic spheres", "nearest_atoms_of_the_replaced_atom_Å": {"O": [1.93, 1.93, 1.93, 1.93, 1.99, 1.99]}, "by_charge": {"+3": {"is_settled": false, "nearest_atoms_Å": {"O": [1.96, 1.96, 1.98, 1.98, 2.0, 2.0]}, "guest_off_its_site_Å": 0.12, "largest_move_of_a_host_atom_Å": 0.81, "the_cell's_moment_μB": 0, "highest_filled_orbital": {"eV": -0.06, "percent_on_the_guest": 3}, "lowest_empty_orbital": {"eV": 1.7, "percent_on_the_guest": 34}}, "+1": {"no_atom_moved_in_this_functional": true, "nearest_atoms_Å": {"O": [1.98, 1.98, 1.98, 1.99, 1.99, 1.99]}, "guest_off_its_site_Å": 0.0, "largest_move_of_a_host_atom_Å": 0.09, "the_cell's_moment_μB": 0, "highest_filled_orbital": {"eV": -0.08, "percent_on_the_guest": 4}, "lowest_empty_orbital": {"eV": 1.79, "percent_on_the_guest": 35}}, "0": {"no_atom_moved_in_this_functional": true, "nearest_atoms_Å": {"O": [1.99, 2.0, 2.0, 2.01, 2.1, 2.11]}, "guest_off_its_site_Å": 0.08, "largest_move_of_a_host_atom_Å": 0.16, "the_cell's_moment_μB": 1, "moment_on_the_guest_μB": 0.4, "highest_filled_orbital": {"eV": 1.16, "percent_on_the_guest": 37}, "lowest_empty_orbital": {"eV": 1.95, "percent_on_the_guest": 39}}, "-1": {"no_atom_moved_in_this_functional": true, "nearest_atoms_Å": {"O": [1.93, 1.95, 1.96, 1.99, 2.62], "Ti": [2.85]}, "guest_off_its_site_Å": 0.73, "largest_move_of_a_host_atom_Å": 0.55, "the_cell's_moment_μB": 0, "highest_filled_orbital": {"eV": 0.3, "percent_on_the_guest": 29}, "lowest_empty_orbital": {"eV": 2.69, "percent_on_the_guest": 33}}, "-3": {"nearest_atoms_Å": {"O": [1.97, 1.97, 2.67, 2.68], "Ti": [2.8, 2.83]}, "guest_off_its_site_Å": 1.13, "largest_move_of_a_host_atom_Å": 0.66, "the_cell's_moment_μB": 0, "highest_filled_orbital": {"eV": 0.87, "percent_on_the_guest": 50}, "lowest_empty_orbital": {"eV": 2.99, "percent_on_the_guest": 0}}}}, "HSE06": {"moments_and_shares": "Hirshfeld's and Voronoi's, in our DFT code", "nearest_atoms_of_the_replaced_atom_Å": {"O": [1.94, 1.94, 1.93, 1.93, 1.98, 1.98]}, "by_charge": {"+3": {"is_settled": false, "nearest_atoms_Å": {"O": [1.95, 1.95, 1.96, 1.96, 1.97, 1.97]}, "guest_off_its_site_Å": 0.14, "largest_move_of_a_host_atom_Å": 0.84, "the_cell's_moment_μB": 0, "highest_filled_orbital": {"eV": -0.06, "percent_on_the_guest": 2}, "lowest_empty_orbital": {"eV": 3.06, "percent_on_the_guest": 31}}, "+1": {"nearest_atoms_Å": {"O": [1.96, 1.96, 1.97, 1.97, 1.97, 1.97]}, "guest_off_its_site_Å": 0.0, "largest_move_of_a_host_atom_Å": 0.08, "the_cell's_moment_μB": 0, "highest_filled_orbital": {"eV": -0.09, "percent_on_the_guest": 3}, "lowest_empty_orbital": {"eV": 3.07, "percent_on_the_guest": 32}}, "-1": {"nearest_atoms_Å": {"O": [1.93, 1.95, 1.96, 1.96, 2.69], "Ti": [2.85]}, "guest_off_its_site_Å": 0.75, "largest_move_of_a_host_atom_Å": 0.51, "the_cell's_moment_μB": 0, "highest_filled_orbital": {"eV": 0.26, "percent_on_the_guest": 22}, "lowest_empty_orbital": {"eV": 3.99, "percent_on_the_guest": 28}}, "-3": {"nearest_atoms_Å": {"O": [1.96, 1.96, 2.68, 2.68], "Ti": [2.8, 2.82]}, "guest_off_its_site_Å": 1.16, "largest_move_of_a_host_atom_Å": 0.62, "the_cell's_moment_μB": 0, "highest_filled_orbital": {"eV": 1.11, "percent_on_the_guest": 49}, "lowest_empty_orbital": {"eV": 4.18, "percent_on_the_guest": 0}}}}, "DD-RSH-CAM": {"moments_and_shares": "Hirshfeld's and Voronoi's, in our DFT code", "nearest_atoms_of_the_replaced_atom_Å": {"O": [1.94, 1.94, 1.94, 1.94, 1.96, 1.96]}, "by_charge": {"+3": {"is_settled": false, "nearest_atoms_Å": {"O": [1.95, 1.95, 1.95, 1.95, 1.96, 1.96]}, "guest_off_its_site_Å": 0.15, "largest_move_of_a_host_atom_Å": 0.85, "the_cell's_moment_μB": 0, "highest_filled_orbital": {"eV": -0.06, "percent_on_the_guest": 2}, "lowest_empty_orbital": {"eV": 3.97, "percent_on_the_guest": 31}}, "+2": {"is_settled": false, "nearest_atoms_Å": {"O": [1.93, 1.98, 1.98, 1.99, 1.99, 1.99]}, "guest_off_its_site_Å": 0.02, "largest_move_of_a_host_atom_Å": 0.23, "the_cell's_moment_μB": 1, "moment_on_the_guest_μB": 0.06, "highest_filled_orbital": {"eV": -0.15, "percent_on_the_guest": 1}, "lowest_empty_orbital": {"eV": 3.03, "percent_on_the_guest": 5}}, "+1": {"nearest_atoms_Å": {"O": [1.96, 1.96, 1.97, 1.97, 1.97, 1.97]}, "guest_off_its_site_Å": 0.0, "largest_move_of_a_host_atom_Å": 0.09, "the_cell's_moment_μB": 0, "highest_filled_orbital": {"eV": -0.11, "percent_on_the_guest": 2}, "lowest_empty_orbital": {"eV": 3.81, "percent_on_the_guest": 33}}, "0": {"nearest_atoms_Å": {"O": [1.96, 1.99, 1.99, 2.0, 2.14, 2.14]}, "guest_off_its_site_Å": 0.09, "largest_move_of_a_host_atom_Å": 0.18, "the_cell's_moment_μB": 1, "moment_on_the_guest_μB": 0.44, "highest_filled_orbital": {"eV": 0.89, "percent_on_the_guest": 29}, "lowest_empty_orbital": {"eV": 3.74, "percent_on_the_guest": 38}}, "-1": {"nearest_atoms_Å": {"O": [1.93, 1.96, 1.96, 1.96, 2.73], "Ti": [2.87]}, "guest_off_its_site_Å": 0.75, "largest_move_of_a_host_atom_Å": 0.49, "the_cell's_moment_μB": 0, "highest_filled_orbital": {"eV": 0.28, "percent_on_the_guest": 20}, "lowest_empty_orbital": {"eV": 4.86, "percent_on_the_guest": 31}}, "-2": {"nearest_atoms_Å": {"O": [2.08, 2.08, 2.12, 2.13, 2.44, 2.52]}, "guest_off_its_site_Å": 0.06, "largest_move_of_a_host_atom_Å": 0.54, "the_cell's_moment_μB": 1, "moment_on_the_guest_μB": 0.58, "highest_filled_orbital": {"eV": 1.52, "percent_on_the_guest": 37}, "lowest_empty_orbital": {"eV": 4.73, "percent_on_the_guest": 46}}, "-3": {"nearest_atoms_Å": {"O": [1.96, 1.96, 2.68, 2.68], "Ti": [2.81, 2.83]}, "guest_off_its_site_Å": 1.18, "largest_move_of_a_host_atom_Å": 0.6, "the_cell's_moment_μB": 0, "highest_filled_orbital": {"eV": 1.39, "percent_on_the_guest": 52}, "lowest_empty_orbital": {"eV": 5.17, "percent_on_the_guest": 0}}}}}, "structure": {"host": {"relaxed_in": "r²SCAN", "relaxed_by": "our DFT code", "origin_choice": 2, "cell": {"a": 3.778, "c": 9.58}, "sites": [["Ti", "4a", 0, 0.75, 0.125], ["O", "8e", 0, 0.25, 0.0823]], "starting_structure": "a measured one from the Crystallography Open Database"}, "defect_in_r²SCAN": {"supercell_vectors_Å": [[0.0, 0.0, 9.58], [-7.555, 7.555, 0.0], [-9.444, -1.889, 4.79]], "the_16_nearest_atoms_from_the_guest_by_charge_Å": {"+3, not settled": [["O", -1.91, 0.01, 0.44], ["O", 0.0, 1.91, -0.45], ["O", 0.12, 0.03, 1.98], ["O", -0.03, -0.13, -1.98], ["O", 0.81, -1.83, -0.08], ["O", 1.82, -0.81, 0.09], ["Ti", -1.92, -0.03, 2.42], ["Ti", 0.04, 1.92, -2.43], ["Ti", 1.98, -0.13, 2.51], ["Ti", 0.13, -1.98, -2.52], ["Ti", 0.07, 3.8, 0.05], ["Ti", -3.8, -0.06, -0.06], ["O", -1.73, -1.93, 2.79], ["O", 1.94, 1.72, -2.81], ["O", -1.84, 1.83, 2.81], ["O", -1.83, 1.83, -2.82]], "+1": [["O", -1.94, -0.04, 0.39], ["O", -0.02, 1.94, -0.4], ["O", 0.03, -1.94, -0.39], ["O", 0.0, -0.01, -1.99], ["O", 1.95, 0.03, 0.4], ["O", 0.0, 0.01, 1.99], ["Ti", -1.95, 0.0, 2.41], ["Ti", 0.0, 1.95, -2.41], ["Ti", 0.01, -1.96, -2.41], ["Ti", 1.96, -0.01, 2.41], ["Ti", 0.0, 3.83, 0.06], ["Ti", 0.01, -3.83, 0.07], ["Ti", -3.84, 0.0, -0.07], ["Ti", 3.84, -0.01, -0.07], ["O", -1.88, 1.89, -2.81], ["O", -1.9, 1.89, 2.8]], "0": [["O", 0.0, 0.01, 1.99], ["O", -1.97, -0.02, 0.36], ["O", 1.97, 0.01, 0.36], ["O", 0.0, -0.01, -2.01], ["O", -0.01, 2.03, -0.54], ["O", 0.01, -2.04, -0.53], ["Ti", -1.96, 0.0, 2.34], ["Ti", 1.97, -0.02, 2.34], ["Ti", 0.01, -1.95, -2.47], ["Ti", -0.01, 1.95, -2.48], ["O", -1.91, -1.88, 2.72], ["O", 1.93, 1.86, 2.72], ["Ti", 3.83, -0.01, -0.12], ["Ti", -3.83, 0.0, -0.12], ["O", -1.92, 1.89, 2.72], ["Ti", 0.0, 3.83, -0.05]], "-1": [["O", 0.02, -1.49, -1.23], ["O", -1.94, 0.24, 0.05], ["O", 1.94, 0.25, 0.04], ["O", 0.01, 0.95, 1.75], ["O", -0.02, 2.41, -1.02], ["Ti", -1.95, 0.56, 2.0], ["Ti", 1.98, 0.57, 1.99], ["O", 0.02, 0.47, -2.93], ["O", -1.85, -1.36, 2.28], ["O", 1.89, -1.38, 2.28], ["Ti", 0.01, -3.32, -0.58], ["Ti", 0.02, -1.33, -3.11], ["O", 0.02, -3.23, 1.42], ["Ti", 0.0, 2.29, -2.87], ["O", -1.87, -3.22, -0.14], ["O", 1.9, -3.28, -0.15]], "-3": [["O", 1.36, 1.29, -0.6], ["O", -1.27, -1.37, 0.61], ["O", 0.89, -0.73, -2.4], ["O", 0.77, -0.86, 2.42], ["Ti", -1.04, -0.84, 2.46], ["Ti", 0.87, 1.08, -2.46], ["O", 0.88, -2.7, -0.48], ["O", 2.73, -0.83, 0.48], ["Ti", -3.0, -0.81, 0.04], ["Ti", 0.83, 3.03, -0.04], ["O", -2.95, 1.09, -0.38], ["O", -1.06, 2.98, 0.38], ["O", -1.07, 1.14, -2.82], ["O", -1.1, 1.1, 2.82], ["Ti", 0.83, -2.57, -2.31], ["Ti", 2.6, -0.79, 2.32]]}}}, "notes": {"on all the methods": ["Charges from +3 to −3 were calculated, in a supercell of 72 atoms whose images lie 9.6 Å apart. There, at one mean-value k-point, away from Γ, VASP relaxed 100 defect structures with PBEsol, and then, with r²SCAN, the best at each charge that the defect held. A relaxation stops, often at its first step in the second functional, once it is predicted to gain under 4 meV more in the first or 8 meV in the second (16 after its first step), and that gain is counted. One that runs out of steps may have up to 50 meV left. The size correction (after Kumagai and Oba) uses a static permittivity of 27 to 58 by axis. Of the structures in PBEsol, 60 began from random distortions, at charges of +3, +2, +1, 0, −1, −2 and −3, and eight of these came to no usable end. Where PBEsol left other forms near the best there, the lowest few were relaxed in r²SCAN too. Last, eleven in PBEsol began from the best structure of a nearby charge. That stage found no clearly lower state that is counted.", "Only the nearest neighbours are listed, so longer bonds may be left out.", "Every value leaves out spin–orbit coupling, which in r²SCAN hardly changes the host's gap. It is strong in the 5d shell of Au, so any level or spin that involves that shell is less sure.", "The host was relaxed with its symmetry kept. On a coarser k-mesh that both codes took, VASP's gap with the supercell's PAW files differs from our DFT code's in HSE06 by −0.082 eV (−2.3%), and in DD-RSH-CAM by −0.095 eV (−2.1%). The conduction-band bottom is set by our DFT code's gap, so depths below it from VASP's cells would change by as much against VASP's own.", "DD-RSH-CAM's share of exact exchange comes from the electronic permittivity in r²SCAN, and wasn't made self-consistent. Fitted to the screening in the random-phase approximation on r²SCAN's bands, its inverse range is 1.39 Å⁻¹.", "The search can still miss a lower structure. In 91 settled defects of a random sample, twelve further random starting structures at each charge that they held lowered the least energy at some Fermi level by over 0.1 eV in 11, in r²SCAN's first supercell. The median of those falls was 0.4 eV (17% of the gap), and the largest 1.9 eV. Counting unstable charges too, 27 of 424 states fell by over 0.1 eV. This record's values include no such further random structures.", "To scale any error here, 0.1 eV is 2.8% of this crystal's gap in HSE06. The tests and other runs of ours that the methods' notes cite mostly used earlier builds of the programs."], "on r²SCAN": ["Aligned by the mean electrostatic potential, HSE06's valence-band top lies 0.63 eV below r²SCAN's, and its conduction-band bottom 0.49 eV above r²SCAN's, whose gap is 2.51 eV with the supercell's settings. Unless it is said below, a deep level stays put while those edges move, so its depth changes by that edge's shift.", "With r²SCAN, VASP also relaxed the states that are stable or nearly so in a larger supercell, of 144 atoms whose images lie 12.2 Å apart, and corrected them likewise. That changed their energies by +0.09 eV at +3, +0.04 eV at +2, +0.02 eV at +1, −0.01 eV at 0, −0.02 eV at −1, +0.02 eV at −2 and +0.12 eV at −3. The results include those changes, while the structures and the relaxation that follows a capture are the first cell's. Any other charge takes the change of the nearest one that was repeated. Counting from the valence-band top, the first cell alone gave (+3/+1) at 0.36 eV; (+1/−1) at 2.07 eV; (−1/−3) at 2.52 eV. Not all of that is settled.", "The level (−1/−3) takes more than one electron at once (negative U), and there the charge −2 lies 0.24 eV higher.", "At a charge of −1, it has 4 O at 1.93 to 1.99 Å, where Ti had 6 O at 1.93 to 1.99 Å (of which 2 O are now 2.62 to 2.96 Å away), and lies 0.7 Å off the site. At a charge of 0, with one unpaired electron and 40% of the atoms' spin on one Au, it has 6 O at 1.99 to 2.11 Å, where Ti had 6 O at 1.93 to 1.99 Å. At a charge of +1, it has 6 O at 1.98 Å, where Ti had 6 O at 1.93 to 1.99 Å. At a charge of −3, it has 2 O at 1.97 Å, where Ti had 6 O at 1.93 to 1.99 Å (of which 4 O are now 2.67 to 2.90 Å away), and lies 1.1 Å off the site. At a charge of +3, it has 6 O at 1.96 to 2.00 Å, where Ti had 6 O at 1.93 to 1.99 Å, and 2 O atoms have moved 0.8 Å off their sites, and two O have formed a bond of 1.45 Å.", "At a charge of 0 the defect can capture a hole from the valence-band top, which frees 2.05 eV. The atoms then move, by 1.7 amu^½ Å in mass-weighted distance, and give 0.81 eV to phonons, so the emission peaks at 1.24 eV. Of that relaxation, 0.28 eV is the correction for the cell's size, mostly for the ions' polarisation beyond it. The motion and its forces are only those within the cell. By the forces that set off that motion, the phonons' mean energy is 72 meV, and so the Huang–Rhys factor is 11. That makes the band 0.57 eV wide at half its height in the cold, and 0.60 eV at 300 K. The two states' parabolas cross 0.47 eV up, which is the classical barrier to capture without light. Any error in HSE06's gap passes into these energies. Stiff modes rule the phonons' mean energy, so the Huang–Rhys factor is a lower bound. This isn't the light of a transition within Au's own d or f shells, which wasn't calculated. The hole is taken from its band's edge, though by this method it first traps itself in this crystal, by 0.35 eV, which would lower the zero-phonon line by as much. In our tests of an earlier version of this method in GaN, emission peaks were 0.15 to 0.9 eV too low, or 4 to 26% of its gap.", "Where Au has a partly filled d or f shell, its levels are less sure, since r²SCAN misplaces such a shell.", "At a charge of +3, but for the move of the valence-band top to HSE06's, holes are bound hardly more deeply than in the perfect crystal, if at all, and may lie on the host. So that charge isn't counted. Whether a charge more positive than +1 is stable isn't known, since that turns on an energy that this method can't give.", "These numbers aren't settled, and are only for information. With the Fermi level at the valence-band top, the formation energy came out at 1.42 eV at a charge of +3 and 2.18 eV at +2. Counted from the valence-band top, the runs put the level (+3/+1) at 0.32 eV.", "O₂ is taken as no richer than at 1000 K and 1 bar, and all else is at 0 K.", "The charge 0 is stable by only 0.01 eV, which is within this method's error, so it may not be stable at all. In such a compound of Ti, HSE06's gap may be too wide as well as too narrow, and the levels' depths err with it. The edges' error also passes into the formation energies of charged states, and of those with a shallow or localised carrier.", "The chemical potentials rest on energies at 0 K in r²SCAN, by our DFT code, of the elements, the host and any competing phases, each relaxed within its symmetry and searched for lower magnetic states in small cells. Those phases were picked from lists of known and predicted crystals by earlier calculations and learned potentials' estimates, so one may have been missed. Unmeasured cells that seem to be only the host with a little of the guest weren't counted."], "on HSE06": ["Our DFT code then relaxed the perfect cell and seven of the defect's structures in HSE06, on the same lattice. The perfect cell's atoms moved by up to 0.01 Å, which gained 0.06 eV, and the defect's structures were given the same moves beforehand. The valence-band top and the gap of 3.67 eV are HSE06's by our DFT code for the crystal's own cell, whose atoms were relaxed likewise, but on a k-mesh and with its symmetry kept. That widened the gap by 0.04 eV.", "The study in r²SCAN has these doubts. At a charge of +3, but for the move of the valence-band top to HSE06's, holes are bound hardly more deeply than in the perfect crystal, if at all, and may lie on the host. So that charge isn't counted. Whether a charge more positive than +1 is stable isn't known, since that turns on an energy that this method can't give. The hybrid started only from its structures, so a level beside a charge of +3 isn't settled here either.", "At a charge of +3, some of the holes are in a bond between the host's own O atoms. In HSE06 the lowest such bond that we found in the perfect crystal, calculated likewise, has its own level (+2/0) 0.83 eV above the valence-band top. The defect's state in HSE06 lies 0.51 eV higher than it would with such holes in such bonds far away, so they are taken as the host's, and that method counts no charge from +3 up. Whether a charge more positive than +1 is stable isn't known.", "At each structure's end our DFT code searched for a lower electronic state, with the net spin free. The atoms were held in that search, so it can miss a state that is lower only once they have moved. For the states that count it found none more than 0.03 eV lower.", "With r²SCAN, VASP also relaxed the states that are stable or nearly so in a larger supercell, of 144 atoms whose images lie 12.2 Å apart, and corrected them likewise. That changed their energies by +0.09 eV at +3, +0.04 eV at +2, +0.02 eV at +1, −0.01 eV at 0, −0.02 eV at −1, +0.02 eV at −2 and +0.12 eV at −3. HSE06 wasn't run in that cell, and its energies at those charges are given the same changes. Any other charge takes the change of the nearest one that was repeated.", "As the Fermi level rises through the gap, the defect's charge seems to go from +3 to +1, then −1, then −3. (+3/+1) isn't settled, and came out 0.57 eV above the valence-band top and 3.10 eV below the conduction-band bottom. It takes more than one electron at once (negative U), and there the charge +2 lies 0.13 eV higher. (+1/−1) lies 1.99 eV above the valence-band top and 1.69 eV below the conduction-band bottom. It takes more than one electron at once, but there the charge 0 lies 0.04 eV higher, so near that a negative U isn't shown. (−1/−3) lies 2.74 eV above the valence-band top and 0.93 eV below the conduction-band bottom. It takes more than one electron at once (negative U), and there the charge −2 lies 0.21 eV higher.", "Counting from the valence-band top, the study from r²SCAN's energies, in HSE06's gap of 3.63 eV on r²SCAN's structure, has (+3/+1) at 0.32 eV; (+1/0) at 2.05 eV; (0/−1) at 2.06 eV; (−1/−3) at 2.59 eV. Not all of that study's levels are settled.", "At a charge of −1, it has 4 O at 1.95 Å, where Ti had 6 O at 1.94 to 1.97 Å (of which 2 O are now 2.69 to 2.97 Å away), and lies 0.8 Å off the site. At a charge of +1, it has 6 O at 1.97 Å, where Ti had 6 O at 1.94 to 1.97 Å. At a charge of −3, it has 2 O at 1.96 Å, where Ti had 6 O at 1.94 to 1.97 Å (of which 4 O are now 2.68 to 2.97 Å away), and lies 1.2 Å off the site. At a charge of +3, it has 6 O at 1.96 Å, where Ti had 6 O at 1.94 to 1.97 Å, and 2 O atoms have moved 0.8 Å off their sites, and two O have formed a bond of 1.39 Å.", "The defect's own relaxation in HSE06 gained 0.16 eV at +3, 0.44 eV at +2, 0.02 eV at +1, 0.02 eV at 0, 0.06 eV at −1, 0.05 eV at −2 and 0.09 eV at −3.", "The following capture's numbers are only for information, and aren't settled, since one of its two states isn't counted as stable. At a charge of −1 the defect can capture a hole from the valence-band top, which frees 1.94 eV. The atoms then move, by 10.4 amu^½ Å in mass-weighted distance, and give 1.71 eV to phonons, so the emission peaks at 0.23 eV. Of that relaxation, 0.27 eV is the correction for the cell's size, mostly for the ions' polarisation beyond it. The motion and its forces are only those within the cell. By the forces that set off that motion, the phonons' mean energy is 37 meV, and so the Huang–Rhys factor is 47. That makes the band 0.59 eV wide at half its height in the cold, and 0.75 eV at 300 K. The two states' parabolas cross 0.01 eV up, which is the classical barrier to capture without light. Any error in HSE06's gap passes into these energies. This capture is at the level (0/−1), 1.94 eV above the valence-band top and 1.73 eV below the conduction-band bottom. That isn't among the levels above, since the state at a charge of 0 misses being stable by 0.04 eV where it comes nearest. In that state, with one unpaired electron and 42% of the atoms' spin on one Au, it has 6 O at 1.96 to 2.13 Å, where Ti had 6 O at 1.94 to 1.97 Å.", "Where Au has a partly filled d or f shell, its levels are less sure, since its starting structures and spins come from semilocal functionals, and a hybrid too can misplace such a shell.", "In such a compound of Ti, HSE06's gap may be too wide as well as too narrow, and the levels' depths err with it.", "No charge more positive than +3 was calculated, though it may reach one, so a level may be missing, and the formation energy too high."], "on DD-RSH-CAM": ["Our DFT code then relaxed the perfect cell and seven of the defect's structures in DD-RSH-CAM, on the same lattice. The perfect cell's atoms moved by up to 0.02 Å, which gained 0.19 eV, and the defect's structures were given the same moves beforehand. The valence-band top and the gap of 4.66 eV are DD-RSH-CAM's by our DFT code for the crystal's own cell, whose atoms were relaxed likewise, but on a k-mesh and with its symmetry kept. That widened the gap by 0.09 eV. DD-RSH-CAM's share of exact exchange falls from 100% at short range to 17% at long range, which is the inverse of the crystal's electronic permittivity, and is half way between at 0.3 Å. Where a band edge is made of d levels whose shell isn't full, DD-RSH-CAM's gap can be far too wide: by 1 to 3 eV in the monoxides from MnO to NiO (Liu et al., 2020, J. Phys.: Condens. Matter 32, 015502). In our tests it is 0.7 eV too wide in TiO₂, whose shell is empty, and in LiCoO₂, whose cobalt has no moment, it is 6.5 eV where HSE06 gives 4.2.", "The study in r²SCAN has these doubts. At a charge of +3, but for the move of the valence-band top to HSE06's, holes are bound hardly more deeply than in the perfect crystal, if at all, and may lie on the host. So that charge isn't counted. Whether a charge more positive than +1 is stable isn't known, since that turns on an energy that this method can't give. The hybrid started only from its structures, so a level beside a charge of +3 isn't settled here either.", "A charge of +2 or +3 isn't counted, since its last carriers may belong to the host, and stay near the defect only in so small a cell. But it may be a real state of the defect.", "At each structure's end our DFT code searched for a lower electronic state, with the net spin free. The atoms were held in that search, so it can miss a state that is lower only once they have moved. For the states that count it found none more than 0.03 eV lower.", "With r²SCAN, VASP also relaxed the states that are stable or nearly so in a larger supercell, of 144 atoms whose images lie 12.2 Å apart, and corrected them likewise. That changed their energies by +0.09 eV at +3, +0.04 eV at +2, +0.02 eV at +1, −0.01 eV at 0, −0.02 eV at −1, +0.02 eV at −2 and +0.12 eV at −3. DD-RSH-CAM wasn't run in that cell, and its energies at those charges are given the same changes. Any other charge takes the change of the nearest one that was repeated.", "As the Fermi level rises through the gap, the defect's charge seems to go from +3 to +2, then +1, then 0, then −1, then −2, then −3. (+3/+2) isn't settled, and came out 1.02 eV above the valence-band top and 3.64 eV below the conduction-band bottom. (+2/+1) isn't settled, and came out 1.12 eV above the valence-band top and 3.54 eV below the conduction-band bottom. (+1/0) lies 2.30 eV above the valence-band top and 2.36 eV below the conduction-band bottom. (0/−1) lies 2.41 eV above the valence-band top and 2.25 eV below the conduction-band bottom. (−1/−2) lies 3.27 eV above the valence-band top and 1.39 eV below the conduction-band bottom. (−2/−3) lies 3.27 eV above the valence-band top and 1.39 eV below the conduction-band bottom.", "Counting from the valence-band top, the study from r²SCAN's energies, in HSE06's gap of 3.6 eV, has (+3/+1) at 0.32 eV; (+1/0) at 2.05 eV; (0/−1) at 2.06 eV; (−1/−3) at 2.59 eV. That puts (+3/+1) 3.31 eV, (+1/0) 1.58 eV, (0/−1) 1.57 eV and (−1/−3) 1.04 eV below HSE06's conduction-band bottom. Not all of that study's levels are settled.", "At a charge of −1, it has 4 O at 1.93 to 1.96 Å, where Ti had 6 O at 1.94 to 1.96 Å (of which 2 O are now 2.73 to 2.95 Å away), and lies 0.8 Å off the site. At a charge of 0, with one unpaired electron and 76% of the atoms' spin on one Au and two O, it has 6 O at 1.96 to 2.14 Å, where Ti had 6 O at 1.94 to 1.96 Å. At a charge of −2, with one unpaired electron and 56% of the atoms' spin on one Au, it has 6 O at 2.08 to 2.52 Å, where Ti had 6 O at 1.94 to 1.96 Å. At a charge of +1, it has 6 O at 1.97 Å, where Ti had 6 O at 1.94 to 1.96 Å. At a charge of −3, it has 2 O at 1.96 Å, where Ti had 6 O at 1.94 to 1.96 Å (of which 4 O are now 2.68 to 3.00 Å away), and lies 1.2 Å off the site.", "The defect's own relaxation in DD-RSH-CAM gained 0.30 eV at +3, 0.59 eV at +2, 0.04 eV at +1, 0.04 eV at 0, 0.14 eV at −1, 0.11 eV at −2 and 0.23 eV at −3.", "At a charge of +1 the defect can capture an electron from the conduction-band bottom, which frees 2.36 eV. The atoms then move, by 1.9 amu^½ Å in mass-weighted distance, and give 1.16 eV to phonons, so the emission peaks at 1.20 eV. Of that relaxation, 0.29 eV is the correction for the cell's size, mostly for the ions' polarisation beyond it. The motion and its forces are only those within the cell. By the forces that set off that motion, the phonons' mean energy is 85 meV, and so the Huang–Rhys factor is 14. That makes the band 0.74 eV wide at half its height in the cold, and 0.77 eV at 300 K. The two states' parabolas cross 0.31 eV up, which is the classical barrier to capture without light. Any error in DD-RSH-CAM's gap passes into these energies. Stiff modes rule the phonons' mean energy, so the Huang–Rhys factor is a lower bound. This isn't the light of a transition within Au's own d or f shells, which wasn't calculated. This hybrid's light, as it's calculated here, wasn't checked against measurement.", "Where Au has a partly filled d or f shell, its levels are less sure, since its starting structures and spins come from semilocal functionals, and a hybrid too can misplace such a shell.", "The charges 0 and −2 are stable by 0.06 eV at most, which is within this method's error, so they may not all be stable.", "The search can miss holes that are trapped on separate anions, and the hybrid was given a further start for them only where its notes say so, on one choice of atoms. So a state with several holes may lie lower than any here, by some tenths of an eV or more, which would move or add levels on the valence band's side.", "No charge more positive than +3 was calculated, though it may reach one, so a level may be missing, and the formation energy too high."]}, "run_times": ["HSE06 single point, with a search for lower states, in our DFT code, 2 runs (72 atoms): 349 to 439 s each on 8 vCPUs (AMD EPYC).", "HSE06 relaxation, with a search for lower states, in our DFT code, 3 runs (72 atoms): 170 to 1,910 s each on 8 vCPUs (AMD EPYC, Intel Xeon).", "HSE06 band edges of the host in our DFT code (6 atoms): 8 s on 16 vCPUs (AMD EPYC).", "HSE06 relaxation of the host's own cell in our DFT code (6 atoms): 70 s on 8 vCPUs (Intel Xeon).", "HSE06 band edges of the host in our DFT code (6 atoms): 18 s on 8 vCPUs (AMD EPYC).", "HSE06 relaxation, with a search for lower states, in our DFT code, 5 runs (72 atoms): 15 to 25 s each on one H200.", "DD-RSH-CAM single point, with a search for lower states, in our DFT code, 2 runs (72 atoms): 396 to 718 s each on 8 vCPUs (AMD EPYC, Intel Xeon).", "DD-RSH-CAM relaxation, with a search for lower states, in our DFT code, 2 runs (72 atoms): 197 to 2,993 s each on 8 vCPUs (AMD EPYC, Intel Xeon).", "DD-RSH-CAM band edges of the host in our DFT code (6 atoms): 13 s on 16 vCPUs (AMD EPYC).", "DD-RSH-CAM relaxation of the host's own cell in our DFT code (6 atoms): 35 s on 8 vCPUs (AMD EPYC).", "DD-RSH-CAM band edges of the host in our DFT code (6 atoms): 32 s on 8 vCPUs (AMD EPYC).", "DD-RSH-CAM relaxation, with a search for lower states, in our DFT code, 6 runs (72 atoms): 25 to 34 s each on one H200.", "HSE06 single point of a reference in our DFT code, 2 runs (1 to 2 atoms): 15 to 37 s each on 8 vCPUs (AMD EPYC).", "r²SCAN single point, with a search for lower states, in our DFT code, 6 runs (72 atoms): 30 to 172 s each on 8 vCPUs (AMD EPYC, Intel Xeon).", "r²SCAN single point of a reference in our DFT code, 2 runs (1 to 2 atoms): 6 to 7 s each on 8 vCPUs (AMD EPYC, Intel Xeon).", "G₀W₀ of the host in our DFT code (6 atoms): 8 s on 16 vCPUs (AMD EPYC).", "G₀W₀ of a doped supercell in our DFT code, 3 runs (72 atoms): 47 to 137 s each on 16 vCPUs (AMD EPYC, Intel Xeon)."]}